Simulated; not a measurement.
{"step": "NH3* + I* → NH2* + HI*", "face": "hexagonal MoSi₂(10-11)", "about": "Part of a network of reactions for the thermal atomic layer deposition of MoSi2 on itself. The slab was cut from the crystal at rev-vdW-DF2's lattice (a = 4.612, c = 6.600 Å), and is 6.8 Å thick, with its lowest 45% of atoms held and Si outermost. In rev-vdW-DF2 it had the lowest surface energy, by only 0.7%, of 24 endings of 6 low-index faces that aren't polar, each in its smallest cell, at chemical potentials midway between those of the film's equilibria with its two neighbouring solids. In rev-vdW-DF2's tests of this slab with Cl, CO and an adatom, a finer k-mesh than the energies' moved an energy of adsorption by up to 0.02 eV (1.5%), a wider cell (where the site was the same) by 0.02 eV (1.3%), and more held layers by 0.03 eV (2.0%), where the percentages are of those energies' mean size. The solid MoSi2 of a cycle's reactions is the usual form, against which this one's static energy is +0.028 eV an atom in rev-vdW-DF2. The film is taken to be this form of the crystal, though it may grow in another, or be amorphous.", "method": "Plane-wave PAW DFT in our DFT code. rev-vdW-DF2 made the structures and vibrations, from starts that learned potentials proposed, and r²SCAN+rVV10, optB88-vdW and RPBE are single points on those structures. optB88-vdW is close kin to rev-vdW-DF2, so their agreement shows little, and RPBE has no dispersion, so it binds large fragments too weakly. A star marks what is adsorbed. Each fragment is alone in its cell on a clean face, where a film that grows is crowded and rough. Energies are electronic, with no zero-point energy unless they say so. The slab is Mo18Si42, with its lowest 27 atoms held, in a cell of 1.07 nm² by 22.5 Å, with a dipole correction. Its k-mesh is 2×2 shifted for structures and 3×3 for energies, which are extrapolated from a Gaussian smearing of 0.2 eV. Each energy had a search for lower electronic states. rev-vdW-DF2's also tested for a magnet, and the other methods have spin only where it found one. Wavenumbers are with the slab held still, so by the reduced mass the stretch of a bond to one of its atoms is too low, by up to about half where that atom is much the lighter. Reactants and products are each at their lowest found, and apart, from runs that aren't among those timed here. Atoms count as bonded within 1.22 times the sum of their covalent radii plus 0.1 Å, and hollows of different stacking aren't told apart.", "search": "The learned potential PET-MAD began 18 scans and 40 guesses with the bonds half made, and refined the lowest, which it also tried at 24 other places. Another learned potential climbed from 32 copies of the lowest tops. DFT tried 4 of the lowest paths, and a lower one may exist. Moves between sites and conformers are taken to be faster than the step. One calculator jumped between all these structures, which is the likely cause of any warning on its trajectory's energy.", "known_errors": ["Against 15 barriers of small molecules on Ru, Rh, Ir and NiAl, derived from measurements (three are those of functionals that match molecular beams, one of them RPBE), the mean absolute error was 0.41 eV (46% of the mean size) in rev-vdW-DF2, 0.50 (55%) in r²SCAN+rVV10, 0.35 (39%) in optB88-vdW and 0.16 (18%) in RPBE. On average rev-vdW-DF2 put the 7 from the gas 0.56 eV (77%) too low, the 5 splittings on the surface 0.29 eV (31%) too low and the 3 recombinations 0.28 eV (22%) too high. In rev-vdW-DF2, 29 differences between them of over 0.2 eV (0.87 on average) were 58% off, and 86% had the right sign. So rev-vdW-DF2 missed our pass mark (0.2 eV and 25%, with differences under 50% off and 85% right in sign). RPBE met it. Trends between faces are barely tested. No measured case had a halogen, a precursor or a large ligand, or was on Mo or a silicide.", "A random 162 steps were searched again on PET-MAD alone, about three times as hard and from another seed. In rev-vdW-DF2 its top was over 0.1 eV lower (about 14% of a typical barrier) in 24, and that much higher in 11. Only 10 of the lower ones were converged saddles that lead to the products, and those were at most 0.5 eV lower.", "As a test of the program alone, VASP made r²SCAN+rVV10 single points on the same structures for 1099 steps of smaller fragments without spin. Its barriers differed from our DFT code's by a mean 0.004 eV (0.6% of their mean size), and by at most 0.03."], "outcome": "The top is a saddle that was converged on DFT's forces, with a negative curvature along its mode. DFT relaxations from its two sides gave the structures before and after it. Those could stop at 0.05 eV/Å, so either may be a shelf and no true minimum.", "top_above_the_reactants_eV": {"rev-vdW-DF2": 1.55, "r²SCAN+rVV10": 1.69, "optB88-vdW": 1.49, "RPBE": 1.49, "range": "0.20 eV, 13% of their mean size (0.20 eV without RPBE)"}, "reaction_energy_eV": {"rev-vdW-DF2": 0.95, "r²SCAN+rVV10": 1.09, "optB88-vdW": 0.87, "RPBE": 0.86, "range": "0.23 eV, 24% of their mean size (0.22 eV without RPBE)", "signs": "agree"}, "rates": {"about": "By transition-state theory, at kT/h over the highest in free energy of the top and the two sides, with no tunnelling, diffusion or count of equivalent paths. Where two fragments meet, a constant is per site, and is to be multiplied by both coverages. The adsorbate's atoms vibrate harmonically on a rigid slab, with imaginary modes and those under 50 cm⁻¹ raised to that, which understates the entropy of what is loosely bound.", "°C": [200, 300, 400], "forward": {"rev-vdW-DF2_zero_point_change_to_the_top_eV": -0.21, "rev-vdW-DF2_prefactor_over_the_top_at_300_°C_per_s": "5.9e+12", "log10_rate_constant_per_s": {"rev-vdW-DF2": [-1.6, 1.0, 2.8], "r²SCAN+rVV10": [-3.1, -0.3, 1.7], "optB88-vdW": [-1.0, 1.4, 3.2], "RPBE": [-0.9, 1.5, 3.2], "range": [2.2, 1.8, 1.5], "range_without_RPBE": [2.1, 1.7, 1.5]}}, "backward": {"rev-vdW-DF2_zero_point_change_to_the_top_eV": -0.03, "rev-vdW-DF2_prefactor_over_the_top_at_300_°C_per_s": "3.4e+12", "log10_rate_constant_per_s": {"rev-vdW-DF2": [6.4, 7.5, 8.2], "r²SCAN+rVV10": [6.4, 7.4, 8.2], "optB88-vdW": [6.1, 7.3, 8.0], "RPBE": [6.1, 7.3, 8.0], "range": [0.3, 0.2, 0.2], "range_without_RPBE": [0.3, 0.2, 0.2]}}}, "in_rev-vdW-DF2": {"apart": {"NH3*": "N to 1 Si", "I*": "I to 1 Mo and 1 Si", "HI*": "no bond to the slab", "NH2*": "N to 1 Mo and 1 Si"}, "along_the_path": {"before": {"eV_against_the_top_on_the_structures_mesh": -0.72, "parting_N1–H2_Å": 1.03, "forming_H2–I5_Å": 2.95, "bonded": "N to 1 Si; I to 1 Si"}, "top": {"eV_against_the_top_on_the_structures_mesh": 0.0, "parting_N1–H2_Å": 1.57, "forming_H2–I5_Å": 1.77, "bonded": "N to 1 Si"}, "after": {"eV_against_the_top_on_the_structures_mesh": -0.65, "parting_N1–H2_Å": 4.06, "forming_H2–I5_Å": 1.67, "bonded": "N to 1 Mo and 1 Si"}}, "at_the_top": {"bonds_to_the_slab_Å": {"N1–Si(s)": [1.83]}, "own_bonds_Å": {"N1–H3": 1.02, "N1–H4": 1.04, "H2–I5": 1.77}, "bader_charge_e": -0.67, "bader_charges_e": {"N1": -1.43, "H2": 0.16, "H3": 0.4, "H4": 0.38, "I5": -0.19}, "work_function_eV": {"clean": 5.07, "with_it": 4.86}, "largest_move_of_a_slab_atom_Å": 0.54, "wavenumbers_cm-1": "514i 23 39 60 180 369 503 548 725 790 1032 1115 1433 3120 3422", "structure_Å": "N1 0.00 0.00 1.01; H2 0.07 -1.21 2.00; H3 0.06 0.85 1.57; H4 0.94 -0.33 0.70; I5 0.38 -2.82 2.66; Si(s) -1.54 -0.40 0.10"}}, "notes_on_the_results": {"doubts": ["I* moves an atom of the slab by 0.85 Å, so it doesn't simply lie on the face as that was cut."]}, "run_times": ["a search for a fragment's poses with the learned potential PET-MAD (64 atoms): 87 s on 16 vCPUs (Intel Xeon).", "a search for a step's saddles with the learned potential PET-MAD (65 atoms): 1,776 s on 16 vCPUs (Intel Xeon).", "rev-vdW-DF2 search for a saddle and its ends in our DFT code, with the learned potential PET-MAD choosing the steps, 2 runs (65 atoms): 489 to 746 s each on 16 vCPUs (Intel Xeon).", "rev-vdW-DF2 relaxation of a slab in our DFT code (60 atoms): 35 s on 16 vCPUs (Intel Xeon).", "rev-vdW-DF2 single point on a slab in our DFT code, with a search for lower electronic states, 3 runs (60 to 65 atoms): 17 to 202 s each on 16 vCPUs (AMD EPYC).", "r²SCAN+rVV10 single point on a slab in our DFT code, with a search for lower electronic states, 2 runs (60 to 65 atoms): 61 to 106 s each on 16 vCPUs (AMD EPYC, Intel Xeon).", "optB88-vdW single point on a slab in our DFT code, with a search for lower electronic states, 2 runs (60 to 65 atoms): 25 to 101 s each on 16 vCPUs (AMD EPYC, Intel Xeon).", "RPBE single point on a slab in our DFT code, with a search for lower electronic states, 2 runs (60 to 65 atoms): 34 to 82 s each on 16 vCPUs (Intel Xeon).", "searches for saddles and their ends with a learned potential, and not DFT (65 atoms): 58 s on one shared H100.", "rev-vdW-DF2 force constants of an adsorbate by finite differences in our DFT code (65 atoms): 286 s on 16 vCPUs (AMD EPYC)."]}